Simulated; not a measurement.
{"formula": "Ba2CaRuO6", "space_group": "Fm-3m", "property": "optical response and colour of a metal", "method": {"name": "r²SCAN", "program": "dft", "known_error": "In our tests on 21 metals, its reflectance near 633 nm missed the measured one by 4 percentage points in the median, but by 19 to 28 in copper, TiN and AuAl₂, and in an earlier test by 38 in VN."}, "notes": ["The spectrum is that of independent particles, without local fields or spin–orbit coupling. The free electrons' damping isn't calculated, but taken as 0.1 eV. The transitions between bands are smeared by 0.1 eV, and their lifetimes, which would smooth peaks and dips, are left out.", "A reflectance is a flat surface's at normal incidence, and the colour is that of its mirror reflection in daylight. They and ε are means over polarisations. The film is free-standing and has that mean ε, and the sunlight is AM1.5G. The sphere is far smaller than the wavelength, and a value for a range is a mean over photon energy.", "These are the figures of the magnetic order that is given, and can change much with that order. The plasma energy and colour can be far off if the moments are false.", "The lowest plasmon is taken as the first energy at which ε₁ rises through zero with an ε₂ under 2, or under 5 if that zero is sharp. The strongest peak of energy loss can lie far higher.", "The remaining notes are on the crystal's structure and ground state.", "Without a U, r²SCAN can turn an insulating oxide or halide with moments into a metal.", "r²SCAN can give a metal moments that are too large, or that the real one lacks, and can choose the wrong order."], "caution": "The crystal's structure or ground state is in some doubt; see the notes after the results.", "values": {"unscreened_plasma_energy_of_free_electrons_eV": 1.33, "lowest_plasmon_eV": 0.69, "interband_onset_eV": null, "width_of_clear_window_above_plasmon_eV": 0.85, "reflectance_percent": {"450 nm": 29, "550 nm": 23, "633 nm": 26, "650 nm": 25}, "permittivity_at_633_nm": {"ε1": 7.9, "ε2": 3.9}, "interband_ε2": {"0.5 eV": 1.3, "0.75 eV": 0.17, "1 eV": 0.15, "1.25 eV": 0.48, "1.5 eV": 0.88, "2 eV": 4.3, "3 eV": 4.3, "5 eV": 0.09}, "colour_CIELAB": {"L*": 56, "a*": 5, "b*": -6, "C*": 8}, "sunlight_absorbed_by_an_opaque_piece_percent": 78, "daylight_through_a_10_nm_film_percent": 61, "absorption_of_a_small_sphere_in_water_um2_per_um3": {"400 to 700 nm": 15, "700 to 1350 nm": 1.3}, "mean_interband_ε2_from_800_to_2500_nm": 0.44}, "structure": {"cell": {"a": 8.343}, "sites": [["Ba", "8c", 0.25, 0.25, 0.25], ["Ca", "4a", 0, 0, 0], ["Ru", "4b", 0.5, 0.5, 0.5], ["O", "24e", 0.2707, 0, 0]], "relaxed_in": "r²SCAN", "starting_structure": "a calculated one from the Open Quantum Materials Database"}, "ground_state": {"method": "r²SCAN", "program": "dft", "energy_above_hull_meV_per_atom": 0, "magnetic_order": "ferromagnetic"}, "notes_on_the_results": {"notes": ["With the transitions between bands, the lowest plasmon lies at 0.69 eV, where the mean ε₁ rises through zero and ε₂, with the free electrons' part, is 0.84.", "Up to 8 eV, the mean ε₂ of the transitions between bands has local peaks of 6.8 at 2.8 eV, 5.6 at 6.0 eV and 8.7 at 7.7 eV. It is already over 1 at 0.3 eV, the lowest energy that is looked at, so no onset is given. But it falls under 1 higher up. Counting only energies below 5 eV, it stays there longest from 3.79 eV, and that stretch ends at 5.46 eV. It stays under 1 from the plasmon up to 1.53 eV, which is a clear window of 0.85 eV.", "Between 0.5 and 5 eV, a small sphere of it in water absorbs with its most prominent peak at 2.96 eV, where its cross-section for each volume is 33 μm² per μm³ and ε is 1.2 + 4.8i. The sphere's plasmon needs ε₁ near −3.5 and a small ε₂.", "The remaining notes are on the crystal's structure and ground state.", "The Ru ions lie on a symmetry axis and, by a rough count from the net moment, may have their d level partly filled. Uniform strains that split it led to no clearly lower state, but no run started from a Jahn–Teller distortion that alternates from ion to ion. So r²SCAN could have missed a gap that needs such a distortion, or an order of the orbitals or charges.", "The ground state leaves out spin–orbit coupling, which is strong on Ru, and can change or remove the moments, and with them the order and any gap."]}, "run_times": {"this_property": ["r²SCAN single point with independent-particle optics (10 atoms, 864 k-points, 108 bands, k·p interpolation between the k-points, spin-polarised): 68 s on 4 vCPUs (AMD EPYC)."]}}